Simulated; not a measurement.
{"title": "First ligand exchange, on α-cristobalite SiO₂(101) with 4.9 single silanols per nm²: SiH₂I₂ binds at O–H and loses I as HI, helped by one NH₃ from the gas, which leaves bound to the hydrogen halide", "sort": "first ligand exchange", "process": "Steps of this sort occur in a precursor's half-cycle of atomic layer deposition. These molecules and this surface are one of many combinations that were calculated for comparison, and need not be a working process.", "equation": "O–H* + SiH₂I₂ + NH₃ → O–SiH₂I* + NH₃·HI", "notation": "A star marks what is bound to the surface. Energies from the gas include the helping molecule's own adsorption.", "surface": "α-cristobalite SiO₂(101) with 4.9 single silanols per nm²", "molecules": ["SiH₂I₂, diiodosilane", "NH₃, ammonia"], "series": [{"series": "on α-cristobalite SiO₂(101) with 4.9 single silanols per nm²: SiH₂L₂ binds at O–H and loses L as HL, helped by one NH₃ from the gas, which leaves bound to the hydrogen halide", "what_changes": "the ligand L", "here": "I"}, {"series": "on α-cristobalite SiO₂(101) with 4.9 single silanols per nm²: SiH₂I₂ binds at O–H and loses I as HI, with or without a helper, whose own adsorption counts in energies from the gas", "what_changes": "the helping molecule", "here": "one NH₃ from the gas, which leaves bound to the hydrogen halide"}], "method": {"slab": "The slab was cut from the bulk crystal, with two sheets of tetrahedra. Its lowest layers are held at the bulk's places, and their cut bonds are capped with H. Its top was annealed with the learned potential PET-MAD-S 1.6, and r²SCAN+rVV10 then chose among several forms. The cell has r²SCAN+rVV10's own lattice constants. For this record DFT relaxed all but the 40 held atoms of the slab's 112 (Si₃₂H₁₆O₆₄), in a periodic cell of 12.86 by 12.86 Å at 99° (1.63 nm²) that is 25 Å high. Any DFT that went into making the slab beforehand, as for its lattice constants, was done in our DFT code, another plane-wave PAW code.", "dft": "Plane-wave PAW DFT in VASP 6.6.1, with a cutoff of 500 eV, the Γ point alone, Gaussian smearing of 0.01 eV and a dipole correction. Each gas is one molecule in a box, at the same cutoff. The PAW datasets are VASP's H_GW, I, N_GW_new, O_GW_new and Si, whose projectors are applied in real space on slabs. Structures were converged on r²SCAN+rVV10's own forces, to 0.03 eV/Å unless a doubt says otherwise, by our optimiser, in which a learned potential only chooses the next point. Each energy is then a single point from a fresh start, with its total moment held at a whole number. Where a closed shell on a slab had orbitals that polarise easily, or a narrow gap, a start with opposed moments was tried too, and a triplet if that won, if the gap was narrow or, in r²SCAN+rVV10, if one atom had filled and empty levels close together. A molecule with a small gap was tried at other total moments. Other methods began from r²SCAN+rVV10's moments, and on a slab kept an open shell's total. The lowest state is given, and that search can miss a lower one. The values in HSE06-D3(BJ), rev-vdW-DF2 and RPBE are such single points on r²SCAN+rVV10's structures, and not those methods' own minima or saddles. RPBE has no dispersion term, so can put a state that dispersion binds, as it does a large adsorbed molecule, far too high. Short launches in RPBE start each run, seed its spins, and print the charges of r²SCAN+rVV10's orbitals, which they then hold still. Their energies and forces, of which VASP can warn, aren't used.", "search": "Paths were searched with the potential PET-MAD (PET-MAD-S 1.6, learned from r²SCAN without spin), with D3(BJ) added. From 4 choices of reacting atoms it relaxed 224 poses with the bonds half made, tried to climb from 39 of them to saddles, and drove the bonds from 20 other starts, and found 27 paths, repeats included. A second learned potential made 184 further searches for saddles and relaxed 200 poses of the adsorbed gas. 2 of the lowest paths were then tried in DFT. The record gives one that runs downhill from the gas if there is one, and otherwise the lowest, preferring those without side reactions. Each saddle has a negative curvature in DFT, and was followed down on both sides. A lower path, or another reaction altogether, may exist. Any barrier between the gas and the path's start wasn't searched for in DFT.", "clusters": "A value “on a cluster” is the slab's in HSE06-D3(BJ), plus the named method's less HSE06-D3(BJ)'s on H9I2NOSi2, which is cut from each structure around the reacting atoms, with H on its 3 cut bonds. A gas is its own cluster. Those runs are PySCF's, all-electron and scalar-relativistic (X2C), with density fitting and no counterpoise correction. The functionals are in x2c-TZVPPall with added diffuse functions, and the VV10 and rVV10 terms are evaluated on densities that were converged without them. CCSD(T) is on restricted Hartree–Fock orbitals in x2c-TZVPPall, with a frozen core, and without the empty natural orbitals that MP2 and HSE06 hardly fill. MP2 adds those orbitals and the step to x2c-QZVPPall with diffuse functions, without extrapolating. Whatever the cluster leaves out, such as most of a molecule's binding by dispersion, stays the hybrid's. As a test of the cut, the change from r²SCAN+rVV10 to HSE06-D3(BJ) in the barrier differs by 0.03 eV between cluster and slab, or 20% of that value. In six other cases, ωB97M-V's values on a cluster lay a mean 0.07 eV (6%) from its values on the whole slab in our DFT code, mostly binding more, and 0.19 eV (25%) for one adsorption.", "zero_point_terms": "They are harmonic, from the vibrations of 12 atoms at and around the reacting bonds, with all the others held. Each is for r²SCAN+rVV10's own states, and needn't suit a method whose value is between others. DFT's are from central differences of 0.03 Å, which soften the turning of an X–H, so that a free H₂'s or HF's reads up to about 200i cm⁻¹. "}, "known_errors": ["This sort of step missed our check against measurements. Against 4 measured apparent activation energies, of silanes with silica's OH and of water with Al–CH₃, with zero-point terms added, r²SCAN+rVV10 was off by 0.27 eV on average (31% of their mean size), and too low in 2. On the same structures the error was 0.26 eV (30%) in HSE06-D3(BJ), 0.28 eV (33%) in rev-vdW-DF2, 0.48 eV (56%) in RPBE. Of 5 differences over 0.3 eV between those cases, r²SCAN+rVV10 had the right sign in 3, and was off by 0.45 eV (55%) on average. One reference was measured in supercritical CO₂, and one is our slope through two measured rates. No barrier of a metal precursor, or on a nitride, was checked. As a rough test of energies, one molecule's ligand exchanges in r²SCAN+rVV10 released this share of a whole cycle's measured heat, which includes the film's condensation: 72% for Al₂O₃. These checks, and any counts of repeated searches, are from calculations in our DFT code, another code. On our DFT code's structures for 81 cases, VASP's barriers and energies differed from that code's by a mean 0.016 eV in r²SCAN+rVV10 (1.4% of their mean size), by 0.009 eV or less in HSE06-D3(BJ) and RPBE (under 1%), and by 0.031 eV in rev-vdW-DF2 (3%). In the 38 quickest of 64 cases that were repeated whole, r²SCAN+rVV10's values differed by a median 0.013 eV (1%). But three of those searches ended with another path or site, and had values up to fourfold, or 1.5 eV, apart.", "In 97 random steps of this kind, searched with one potential, a second search with twice the tries found a path more than 0.1 eV lower, or one with no barrier, in 16, where barriers averaged 0.9 eV. Three slower ones hadn't ended, and neither search can find a mechanism that wasn't among its routes.", "In our DFT code, a finer k-mesh moved barriers and reaction energies by under 0.01 eV on average (under 1%), and by 0.17 eV at most.", "Energies are electronic ones, extrapolated to no smearing, with no zero-point, thermal or entropy terms and no spin–orbit coupling. They hold for this slab and coverage, and the slab's size wasn't varied for this case."], "reacting_bonds": {"site_and_mechanism": "at an OH bonded to one Si, with that group's own hydrogen, with NH₃ taking the proton", "bonds_to_form": ["Si113–O98"], "bonds_to_break": ["O98–H102", "Si113–I117"], "pairs_that_the_search_drew_together": ["H102–N118", "H102–I117"]}, "outcome": "Two saddles were found on the path. The path's largest rise is from the path's end to the products apart.", "values": [{"quantity": "barrier", "definition": "The energy of saddle 1 less that of the adsorbed complex. It's the path's largest rise from a minimum to a later saddle. The path itself starts 0.13 eV above the latter, and no barrier between those two was calculated.", "eV": {"r²SCAN+rVV10": 0.14, "CCSD(T) on a cluster": 0.28, "HSE06-D3(BJ)": 0.16, "rev-vdW-DF2": 0.15, "RPBE": 0.21, "ωB97M-V on a cluster": 0.21}, "agreement": "The slab's 3 methods with dispersion span 0.02 eV, or 14% of r²SCAN+rVV10's value.", "zero_point_term_to_add_eV": {"r²SCAN+rVV10": -0.01}}, {"quantity": "saddle's energy from the gas", "definition": "The energy of saddle 1 less that of the reactants apart. It's negative where the saddle lies below the gas's level.", "eV": {"r²SCAN+rVV10": -1.16, "CCSD(T) on a cluster": -1.13, "HSE06-D3(BJ)": -1.29, "rev-vdW-DF2": -1.11, "RPBE": 0.0, "ωB97M-V on a cluster": -1.22}, "agreement": "The slab's 3 methods with dispersion agree on the sign, and span 0.18 eV, or 16% of r²SCAN+rVV10's value.", "zero_point_term_to_add_eV": {"r²SCAN+rVV10": 0.11}}, {"quantity": "reverse barrier", "definition": "The energy of saddle 1 less that of the path's end. It's the largest such rise on the way back from the path's end.", "eV": {"r²SCAN+rVV10": 0.9, "CCSD(T) on a cluster": 0.95, "HSE06-D3(BJ)": 0.88, "rev-vdW-DF2": 0.76, "RPBE": 0.61, "ωB97M-V on a cluster": 0.99}, "agreement": "The slab's 3 methods with dispersion span 0.14 eV, or 16% of r²SCAN+rVV10's value.", "zero_point_term_to_add_eV": {"r²SCAN+rVV10": -0.09}}, {"quantity": "largest rise", "definition": "Each method's own largest rise from one state to a later one, between the reactants and the products, among the states that it calculated. In r²SCAN+rVV10 it's from the path's end to the products apart.", "eV": {"r²SCAN+rVV10": 1.13, "CCSD(T) on a cluster": 1.22, "HSE06-D3(BJ)": 1.2, "rev-vdW-DF2": 1.07, "RPBE": 0.28, "ωB97M-V on a cluster": 1.28}, "agreement": "The slab's 3 methods with dispersion span 0.13 eV, or 12% of r²SCAN+rVV10's value.", "zero_point_term_to_add_eV": {"r²SCAN+rVV10": -0.16}}, {"quantity": "adsorption energy", "definition": "The energy of the adsorbed complex less that of the reactants apart. It's negative where the gas binds, before it reacts. Only places near the reacting sites were searched.", "eV": {"r²SCAN+rVV10": -1.3, "CCSD(T) on a cluster": -1.41, "HSE06-D3(BJ)": -1.45, "rev-vdW-DF2": -1.25, "RPBE": -0.21, "ωB97M-V on a cluster": -1.43}, "agreement": "The slab's 3 methods with dispersion agree on the sign, and span 0.20 eV, or 15% of r²SCAN+rVV10's value. RPBE, without dispersion, has the same sign as r²SCAN+rVV10.", "zero_point_term_to_add_eV": {"r²SCAN+rVV10": 0.12}}, {"quantity": "reaction energy", "definition": "The energy of the products apart less that of the reactants apart. It's negative where the step releases energy. The surface after was relaxed from this path's end, and may not be in its lowest form.", "eV": {"r²SCAN+rVV10": -0.93, "CCSD(T) on a cluster": -0.86, "HSE06-D3(BJ)": -0.97, "rev-vdW-DF2": -0.8, "RPBE": -0.33, "ωB97M-V on a cluster": -0.92}, "agreement": "The slab's 3 methods with dispersion agree on the sign, and span 0.17 eV, or 18% of r²SCAN+rVV10's value. RPBE, without dispersion, has the same sign as r²SCAN+rVV10.", "zero_point_term_to_add_eV": {"r²SCAN+rVV10": 0.03}}, {"quantity": "reaction energy before anything leaves", "definition": "The energy of the path's end less that of the reactants apart.", "eV": {"r²SCAN+rVV10": -2.06, "CCSD(T) on a cluster": -2.09, "HSE06-D3(BJ)": -2.18, "rev-vdW-DF2": -1.87, "RPBE": -0.61, "ωB97M-V on a cluster": -2.2}, "agreement": "The slab's 3 methods with dispersion agree on the sign, and span 0.31 eV, or 15% of r²SCAN+rVV10's value. RPBE, without dispersion, has the same sign as r²SCAN+rVV10.", "zero_point_term_to_add_eV": {"r²SCAN+rVV10": 0.2}}, {"quantity": "desorption energy of what leaves", "definition": "The energy of the products apart less that of the path's end. It includes the surface's relaxation afterwards, and no barrier to it was searched for.", "eV": {"r²SCAN+rVV10": 1.13, "CCSD(T) on a cluster": 1.22, "HSE06-D3(BJ)": 1.2, "rev-vdW-DF2": 1.07, "RPBE": 0.28, "ωB97M-V on a cluster": 1.28}, "agreement": "The slab's 3 methods with dispersion agree on the sign, and span 0.13 eV, or 12% of r²SCAN+rVV10's value. RPBE, without dispersion, has the same sign as r²SCAN+rVV10.", "zero_point_term_to_add_eV": {"r²SCAN+rVV10": -0.16}}], "rate_constants": {"about": "log₁₀ of rates in s⁻¹ over one saddle at one site, by harmonic transition-state theory. Each takes its method's energies, and r²SCAN+rVV10's quantum vibrations of the atoms that the zero-point terms cover, with those under 50 cm⁻¹ raised to that. The spread is that of the methods with dispersion. It isn't the whole error, since tunnelling, other paths, anharmonic motion and the other atoms' entropy are left out. None is given where a barrier is too low for the theory, or from a molecule that the method binds by under 3kT. They haven't been checked against measurements, and aren't rates of growth or etching.", "tables": [{"of": "From the adsorbed complex over saddle 1. The molecule can desorb instead, so this doesn't rank gases by how readily they react. The products lie above this saddle, so the whole step can be far slower.", "rates": [{"celsius": 100, "log10_per_second": {"r²SCAN+rVV10": 10.1, "CCSD(T) on a cluster": 8.3, "HSE06-D3(BJ)": 9.9, "rev-vdW-DF2": 10.1, "RPBE": null, "ωB97M-V on a cluster": 9.2}, "spread_in_decades": 1.8}, {"celsius": 200, "log10_per_second": {"r²SCAN+rVV10": 10.4, "CCSD(T) on a cluster": 9.0, "HSE06-D3(BJ)": 10.3, "rev-vdW-DF2": 10.4, "RPBE": null, "ωB97M-V on a cluster": 9.7}, "spread_in_decades": 1.4}, {"celsius": 300, "log10_per_second": {"r²SCAN+rVV10": 10.6, "CCSD(T) on a cluster": 9.4, "HSE06-D3(BJ)": 10.5, "rev-vdW-DF2": 10.6, "RPBE": null, "ωB97M-V on a cluster": 10.0}, "spread_in_decades": 1.2}, {"celsius": 400, "log10_per_second": {"r²SCAN+rVV10": 10.8, "CCSD(T) on a cluster": 9.7, "HSE06-D3(BJ)": 10.6, "rev-vdW-DF2": 10.7, "RPBE": null, "ωB97M-V on a cluster": 10.2}, "spread_in_decades": 1.1}]}, {"of": "Backwards from the path's end over saddle 1. The molecule can desorb instead, so this doesn't rank gases by how readily they react.", "rates": [{"celsius": 100, "log10_per_second": {"r²SCAN+rVV10": 1.2, "CCSD(T) on a cluster": 0.6, "HSE06-D3(BJ)": 1.5, "rev-vdW-DF2": 3.1, "RPBE": 5.2, "ωB97M-V on a cluster": 0.1}, "spread_in_decades": 3.0}, {"celsius": 200, "log10_per_second": {"r²SCAN+rVV10": 3.6, "CCSD(T) on a cluster": 3.1, "HSE06-D3(BJ)": 3.8, "rev-vdW-DF2": 5.1, "RPBE": null, "ωB97M-V on a cluster": 2.7}, "spread_in_decades": 2.4}, {"celsius": 300, "log10_per_second": {"r²SCAN+rVV10": 5.1, "CCSD(T) on a cluster": 4.7, "HSE06-D3(BJ)": 5.3, "rev-vdW-DF2": 6.4, "RPBE": null, "ωB97M-V on a cluster": 4.4}, "spread_in_decades": 2.0}, {"celsius": 400, "log10_per_second": {"r²SCAN+rVV10": 6.2, "CCSD(T) on a cluster": 5.8, "HSE06-D3(BJ)": 6.3, "rev-vdW-DF2": 7.3, "RPBE": null, "ωB97M-V on a cluster": 5.6}, "spread_in_decades": 1.7}]}]}, "notes": ["Where two minima follow each other on the path, the saddle between them wasn't located. They can differ in conformation or in bonding.", "A separate search over sites and conformers found no product of this equation alone that lies more than 0.05 eV below this path's.", "DFT's first path began with a bond already parted or formed, and the way there raised its top to -1.08 eV from the reactants apart in r²SCAN+rVV10. It then tried the proposed paths that start whole and whose saddles lay below that. This record gives the second path. The first's last energy is -0.84 eV.", "HSE06-D3(BJ)'s exact exchange is on VASP's coarser grid (PRECFOCK = Fast). "], "states": {"about": "All of these are r²SCAN+rVV10's, unless a key names another method. An atom's number is its place in the cell, and a bonded neighbour is any atom within about 1.3 times the sum of the covalent radii, which at a saddle can be a mere contact. Energies count from the surface before the step, with any arriving gas far away. An imaginary wavenumber is from DFT's curvature along a direction that the optimiser's model gave, so its size is roughly a lower limit. Stiff vibrations are the harmonic ones above 1300 cm⁻¹, of the atoms around the reacting bonds alone. A slab's gap and edges are those of the whole thin slab at its k-points, surface states and underside included, so they aren't the material's own. Where a molecule has no bound empty level, its LUMO is a state of its box. The dipole is the whole cell's, and is positive where its positive end is on top. Bader's charges are from VASP's smooth valence density, in basins that critic2 found, and in tests lay up to 0.23 e from those of our DFT code (about 6% of Si's, and 10% of H's). ", "in_order": [{"state": "the surface before the step", "is": "a minimum", "lengths_Å": {"O98–H102": 0.97}, "stiff_vibrations_per_cm": [3705], "bonded_neighbours_Å": {"O98": "H102 0.97, Si74 1.63", "H102": "O98 0.97"}, "bader_charges_e": {"O98": -1.49, "H102": 0.69}, "gap_eV": {"r²SCAN+rVV10": 6.71, "HSE06-D3(BJ)": 7.75}, "band_edges_from_the_vacuum_eV": {"r²SCAN+rVV10": {"highest_filled": -8.31, "lowest_empty": -1.59}, "HSE06-D3(BJ)": {"highest_filled": -9.19, "lowest_empty": -1.44}}, "dipole_e_Å": -0.1}, {"state": "the first arriving gas", "is": "a molecule of SiH₂I₂", "lengths_Å": {"Si113–I117": 2.43}, "stiff_vibrations_per_cm": [2241, 2260], "bonded_neighbours_Å": {"Si113": "H114 1.48, H115 1.48, I117 2.43, I116 2.43", "I117": "Si113 2.43"}, "bader_charges_e": {"Si113": 2.34, "I117": -0.56}, "homo_lumo_gap_eV": {"r²SCAN+rVV10": 4.9, "HSE06-D3(BJ)": 5.48}}, {"state": "the second arriving gas", "is": "a molecule of NH₃", "stiff_vibrations_per_cm": [1663, 1665, 3449, 3570, 3574], "bonded_neighbours_Å": {"N118": "H120 1.01, H119 1.01, H121 1.01"}, "bader_charges_e": {"N118": -1.23}, "homo_lumo_gap_eV": {"r²SCAN+rVV10": 6.21, "HSE06-D3(BJ)": 6.75}}, {"state": "the adsorbed complex", "is": "a minimum off the path, the lowest that was found with the gas whole, which may lie at another site", "energy_eV": -1.3, "lengths_Å": {"Si113–I117": 2.44, "N118–H109": 1.59, "N118–O105": 2.63}, "stiff_vibrations_per_cm": [1646, 1661, 2262, 2308, 3413, 3519, 3562, 3740], "bonded_neighbours_Å": {"O105": "H109 1.04, Si81 1.61", "H109": "O105 1.04", "Si113": "H115 1.47, H114 1.47, I117 2.44, I116 2.46", "I117": "Si113 2.44", "N118": "H121 1.01, H120 1.02, H119 1.02"}, "bader_charges_e": {"O105": -1.53, "H109": 0.66, "Si113": 2.33, "I117": -0.54, "N118": -1.3, "sum over the atoms from the gas": 0.13}, "gap_eV": {"r²SCAN+rVV10": 4.88, "HSE06-D3(BJ)": 5.54}, "dipole_e_Å": 0.17}, {"state": "the path's start", "is": "a minimum", "energy_eV": -1.17, "lengths_Å": {"Si113–O98": 2.77, "O98–H102": 1.04, "Si113–I117": 2.45, "H102–N118": 1.59, "H102–I117": 3.47}}, {"state": "saddle 1", "is": "a saddle", "energy_eV": -1.16, "lengths_Å": {"Si113–O98": 2.41, "O98–H102": 1.07, "Si113–I117": 2.47, "H102–N118": 1.52, "H102–I117": 3.32}, "angles_deg": {"H102–O98–Si113": 105, "I117–Si113–O98": 84}, "bonded_neighbours_Å": {"O98": "H102 1.07, Si74 1.62", "H102": "O98 1.07", "Si113": "H114 1.46, H115 1.47, I117 2.47, I116 2.52", "I117": "Si113 2.47", "N118": "H120 1.02, H121 1.02, H119 1.02"}, "bader_charges_e": {"O98": -1.52, "H102": 0.64, "Si113": 2.34, "I117": -0.54, "N118": -1.32}, "gap_eV": {"r²SCAN+rVV10": 4.63, "HSE06-D3(BJ)": 5.29}, "dipole_e_Å": 0.06}, {"state": "intermediate 1", "is": "a minimum", "energy_eV": -1.59, "lengths_Å": {"Si113–O98": 1.76, "O98–H102": 1.68, "Si113–I117": 2.54, "H102–N118": 1.06, "H102–I117": 3.3}}, {"state": "intermediate 2", "is": "a minimum", "energy_eV": -1.6, "lengths_Å": {"Si113–O98": 1.74, "O98–H102": 1.79, "Si113–I117": 2.54, "H102–N118": 1.04, "H102–I117": 3.38}, "bonded_neighbours_Å": {"O98": "Si74 1.62, Si113 1.74", "H102": "N118 1.04", "Si113": "H114 1.46, H115 1.47, O98 1.74, I117 2.54, I116 2.86", "I117": "Si113 2.54", "N118": "H120 1.02, H121 1.03, H119 1.04, H102 1.04"}, "bader_charges_e": {"O98": -1.64, "H102": 0.56, "Si113": 2.52, "I117": -0.58, "N118": -1.37}, "gap_eV": {"r²SCAN+rVV10": 3.57, "HSE06-D3(BJ)": 4.2}, "dipole_e_Å": -0.37}, {"state": "saddle 2", "is": "a saddle", "energy_eV": -1.48, "lengths_Å": {"Si113–O98": 1.74, "O98–H102": 1.84, "Si113–I117": 2.68, "H102–N118": 1.04, "H102–I117": 3.34}, "angles_deg": {"H102–O98–Si113": 110, "I117–Si113–O98": 87}, "bonded_neighbours_Å": {"O98": "Si74 1.62, Si113 1.74", "H102": "N118 1.04", "Si113": "H114 1.47, H115 1.48, O98 1.74, I117 2.68, I116 2.71", "I117": "Si113 2.68", "N118": "H120 1.02, H121 1.03, H102 1.04, H119 1.04"}, "bader_charges_e": {"O98": -1.64, "H102": 0.56, "Si113": 2.46, "I117": -0.54, "N118": -1.37}, "gap_eV": {"r²SCAN+rVV10": 3.36, "HSE06-D3(BJ)": 4.0}, "dipole_e_Å": -0.28}, {"state": "the path's end", "is": "a minimum", "energy_eV": -2.06, "lengths_Å": {"Si113–O98": 1.64, "O98–H102": 2.21, "Si113–I117": 3.99, "H102–N118": 1.02, "H102–I117": 3.65}, "bonded_neighbours_Å": {"O98": "Si74 1.63, Si113 1.64", "H102": "N118 1.02", "Si113": "H115 1.48, H114 1.48, O98 1.64, I116 2.43", "I117": "none", "N118": "H102 1.02, H120 1.02, H121 1.03, H119 1.06"}, "bader_charges_e": {"O98": -1.64, "H102": 0.53, "Si113": 2.65, "I117": -0.72, "N118": -1.36}, "gap_eV": {"r²SCAN+rVV10": 3.78, "HSE06-D3(BJ)": 4.36}, "dipole_e_Å": -0.39}, {"state": "the surface after the step", "is": "a minimum", "lengths_Å": {"Si113–O98": 1.61}, "stiff_vibrations_per_cm": [2249, 2262], "bonded_neighbours_Å": {"O98": "Si113 1.61, Si74 1.61", "Si113": "H115 1.47, H114 1.47, O98 1.61, I116 2.46"}, "bader_charges_e": {"O98": -1.64, "Si113": 2.69}, "gap_eV": {"r²SCAN+rVV10": 5.74, "HSE06-D3(BJ)": 6.36}, "band_edges_from_the_vacuum_eV": {"r²SCAN+rVV10": {"highest_filled": -7.17, "lowest_empty": -1.43}, "HSE06-D3(BJ)": {"highest_filled": -7.64, "lowest_empty": -1.28}}, "dipole_e_Å": 0.05}, {"state": "the leaving gas", "is": "a molecule of NH₄I", "lengths_Å": {"H102–N118": 1.21, "H102–I117": 1.99}, "stiff_vibrations_per_cm": [1323, 1324, 1648, 1650, 3434, 3565, 3568], "bonded_neighbours_Å": {"H102": "N118 1.21, I117 1.99", "I117": "H102 1.99", "N118": "H120 1.02, H121 1.02, H119 1.02, H102 1.21"}, "bader_charges_e": {"H102": 0.41, "I117": -0.67, "N118": -1.23}, "homo_lumo_gap_eV": {"r²SCAN+rVV10": 4.0, "HSE06-D3(BJ)": 4.07}}]}, "structures": {"about": "Positions in Å of the reacting groups and the atoms that hold them, with the vacuum along +z. The slab is periodic in its plane, so two bonded atoms may be printed a cell apart. The minima and saddles are r²SCAN+rVV10's."}, "run_times": ["search for the step's paths with the learned potential PET-MAD and D3(BJ) (121 atoms): 9,978 s on 16 vCPUs (AMD EPYC).", "first guesses at the step's saddles with the learned potential PET-MAD and D3(BJ) (121 atoms): 653 s on 16 vCPUs (AMD EPYC).", "searches for saddles and their ends with a learned potential, and not DFT, 3 runs (121 atoms): 47 to 496 s each on one shared H100.", "relaxations with a learned potential, and not DFT, 2 runs (115 to 121 atoms): 30 to 35 s each on one shared H100.", "checks of the proposed structures with the learned potential PET-MAD and D3(BJ), 2 runs (121 atoms): 75 to 393 s each on 8 vCPUs (AMD EPYC).", "search for the lowest product with the learned potential PET-MAD and D3(BJ) (121 atoms): 543 s on 16 vCPUs (AMD EPYC).", "single points of a molecule or a capped cluster in HSE06-D3(BJ), ωB97M-V, r²SCAN+rVV10, in a triple-zeta basis, in PySCF, 10 runs (4 to 15 atoms): 7 to 142 s each on 8 vCPUs (AMD EPYC, Intel Xeon).", "CCSD(T) of a molecule or a capped cluster in a triple-zeta basis, with MP2 in a quadruple-zeta one, in PySCF, 5 runs (4 to 9 atoms): 7 to 156 s each on 8 vCPUs (AMD EPYC, Intel Xeon).", "CCSD(T) of a molecule or a capped cluster in a triple-zeta basis, with MP2 in a quadruple-zeta one, in PySCF, 5 runs (15 atoms): 390 to 922 s each on 16 vCPUs (AMD EPYC, Intel Xeon)."]}